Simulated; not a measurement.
{"formula": "CaMnO3", "space_group": "Cmcm", "property": "refractive index and optical absorption", "method": {"name": "r²SCAN+U by independent particles, moved to HSE06's gap, without excitons, local fields, phonons or spin–orbit coupling", "program": "dft", "known_error": "We have no test on magnets, and in our tests on 54 other crystals with direct gaps over 1.2 eV, it missed the refractive index measured below the gap by 3% on average."}, "notes": ["In a magnet one shift for all transitions is crude, and those within an ion's own shell, which colour many such crystals, are missing.", "The onsets share the error of HSE06's gap. In our tests on 44 magnetic insulators of 3d metals, HSE06 missed the measured gap, mostly an edge of absorption, by 0.7 eV on average, and was usually too wide.", "The remaining notes are on the crystal's structure and ground state.", "In our tests on oxides, the gap in r²SCAN with a U missed measured ones by 0.5 eV on average, and was about as often too wide as too narrow.", "r²SCAN+U can choose the wrong magnetic order, or give one to a crystal that really has none."], "caution": "The crystal's structure or ground state is in some doubt; see the notes after the results.", "structure": {"cell": {"a": 7.403, "b": 7.466, "c": 7.461}, "sites": [["Ca", "4c", 0, 0.0133, 0.25], ["Ca", "4c", 0, 0.5148, 0.25], ["Mn", "8d", 0.25, 0.25, 0], ["O", "8e", 0.2088, 0, 0], ["O", "8f", 0, 0.2891, 0.0409], ["O", "8g", 0.208, 0.7483, 0.25]], "relaxed_in": "r²SCAN+U (U = 1.7 eV on Mn)", "starting_structure": "a calculated one from the Open Quantum Materials Database"}, "values": {"refractive_index_at_long_wavelengths": 2.6, "electronic_permittivity": 6.74, "refractive_index_at_589_nm": 2.95, "refractive_index_at_589_nm_by_polarisation": {"along a": 3.08, "along b": 2.89, "along c": 2.88}, "birefringence_at_long_wavelengths": 0.088, "birefringence_at_589_nm": 0.204, "abbe_number": null, "onset_of_direct_absorption_at_1_per_μm_eV": 2.47, "onset_above_band_gap_eV": 0.46, "onset_of_direct_absorption_at_10_per_μm_eV": 2.6, "direct_absorption_at_589_nm_per_μm": 0, "efficiency_of_an_ideal_solar_cell_0.5_μm_thick_by_direct_absorption_percent": 11.2}, "ground_state": {"method": "r²SCAN+U", "program": "dft", "energy_above_hull_meV_per_atom": 21, "magnetic_order": "antiferromagnetic"}, "notes_on_the_results": {"notes": ["Every transition is moved up by 0.99 eV, which makes the least direct gap 2.01 eV, as in HSE06. That is also its band gap.", "The transition across r²SCAN+U's least direct gap is forbidden or nearly so: its Kane energy 2|p|²/m is under 0.01 eV. The first transition at that point whose mean Kane energy is 1 eV or more lies 0.55 eV higher.", "Direct absorption that is under 1 per μm, but can still matter in a thick piece, begins at the least direct gap of 2.01 eV.", "The polarisations' onsets lie close together: their spread, from where one reaches 1 per μm to where all do, is 0.06 eV.", "Up to 9 eV, the mean ε₂, smoothed by 0.1 eV, has peaks of 7.7 at 3.0 eV, 8.0 at 4.8 eV and 5.6 at 6.5 eV.", "The mean index rises by 0.7161 from 656 to 486 nm, for an Abbe number of 2.7, which doesn't count, since the crystal absorbs at or near those wavelengths.", "Sunlight (AM1.5G) offers 14.3 mA/cm² above the band gap of 2.01 eV, of which a film 500 nm thick on a mirror, with no reflection at its front, absorbs 7.2. With only the radiative loss of a perfect absorber with that gap, a film's efficiency would be 11.2%.", "The remaining notes are on the crystal's structure and ground state.", "Another structure of this formula, one from the Materials Project in space group Pnma, lies 9 meV per atom below the crystal."]}, "run_times": {"this_property": ["HSE06 single point with band energies (40 atoms, 3×3×3 k-mesh, bands at 6 k-points, spin-polarised): 78 s on 32 vCPUs (Intel Xeon).", "r²SCAN+U single point with independent-particle optics (40 atoms, 96 k-points, 48-point k-mesh for the optics, 351 bands, k·p interpolation between the k-points, spin-polarised): 4.3 min on 16 vCPUs (Intel Xeon).", "r²SCAN+U single point with independent-particle optics (40 atoms, 96 k-points, 1 k-point for the optics, 129 empty bands, spin-polarised): 63 s on 16 vCPUs (Intel Xeon).", "Together these used 2.1 vCPU-hours."]}}